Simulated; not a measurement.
{"material": "amorphous Sb₂₉Se₇₁", "family": "selector and phase-change alloys", "design": {"base": "Se", "second": "Sb", "second_percent": 29, "third": null, "third_percent": 0, "fourth": null, "fourth_percent": 0}, "nominal_atomic_percent": {"Sb": 29.0, "Se": 71.0}, "method": "A learned potential (a NEP) made 4 melts of about 100 atoms at 1400 K. The DFT code then cooled them on r²SCAN+rVV10's own forces, from 1200 to 300 K at 14 K/ps under 0.3 GPa, at Γ, with large-core PAW datasets, a cutoff of 300 eV, a smearing of 0.15 eV, steps of 10 fs and a loose convergence of the electrons. It then relaxed the atoms and the volume at 0 K, with its usual datasets. The load was chosen to bring six trial glasses near their measured densities when a learned potential cooled them. So fast a quench leaves more disorder than a real glass has, and the composition may really crystallise or unmix. The DFT code calculated the cells in r²SCAN+rVV10 at Γ, without spin. A cell counts as relaxed if no force is over 0.15 eV/Å. A learned potential proposes how the ions follow a strain or a field, and directions in which it slides are pinned. That can leave one cell's modulus a fifth too high. The moduli are Voigt's averages, an upper bound. Neighbours are counted within 0.4 Å of the sum of their covalent radii but not across four-membered rings, and their means are over the atoms. The mean bond length averages each kind of bond's median. The formation energy is from the elements' crystals, in the same build and at the same cutoff but on their own k-meshes, with no correction. The electrons' responses are plain r²SCAN's. ε∞ and the Born charges are by perturbation theory, on a shifted 2×2×2 mesh. The spectrum is the DFT code's, of independent electrons on a 2×2×2 mesh, with the empty bands raised by HSE06's shift. Tauc's line is fitted where α is 100,000 to 400,000 per cm. The index is at 1550 nm, from that spectrum alone. The index leaves out the defects' absorption, below the Tauc gap or under 0.25 eV in r²SCAN. From that cut up to the foot of the range of Tauc's fit, or to 0.2 eV above the cut if that is higher, ε₂ is capped by a curve of Tauc's form, (1 − cut/E)², which is scaled to meet the spectrum there, so that ε₂ falls to zero with no step. That shape is a choice. The index's standard error holds the cut and the cap still. A nearly gapless cell's index can be a fifth from the others'. In plain r²SCAN the mean gap of the cells is 1.26 eV at Γ, but 1.16 eV on the spectrum's mesh, so a gap at Γ can overstate a cell's band gap.", "check_against_measurements": "None of these values has been checked against measurements.", "density_g_per_cm3": {"mean": 4.902, "standard_error": 0.021, "cells": 4}, "youngs_modulus_gpa": null, "refractive_index": {"mean": 3.032, "standard_error": 0.023, "cells": 4}, "static_dielectric_constant": {"mean": 19.948, "standard_error": 1.049, "cells": 4}, "tauc_gap_ev": {"mean": 1.429, "standard_error": 0.03, "cells": 4}, "mean_coordination": {"mean": 2.33, "standard_error": 0.018, "cells": 4}, "mean_bond_length_angstrom": {"mean": 2.562, "standard_error": 0.001, "cells": 4}, "formation_energy_ev_per_atom": {"mean": -0.107, "standard_error": 0.001, "cells": 4}, "reuss_lower_bound_on_youngs_modulus_gpa": null, "neighbours": {"Sb": {"Se": {"number": 3.06, "median_distance_angstrom": 2.623}}, "Se": {"Sb": {"number": 1.25, "median_distance_angstrom": 2.623}, "Se": {"number": 0.782, "median_distance_angstrom": 2.366}}}, "spectrum": {"note": "Near and below the gap it includes the defect states that so fast a quench leaves. There one cell's transition can dominate, and so coarse a mesh can exaggerate it.", "photon_energy_ev": [0.4, 0.9, 1.4, 1.9, 2.4, 2.9, 3.4, 3.9, 4.4], "epsilon_2": [0.0, 0.0, 0.004, 1.883, 6.746, 9.955, 11.53, 11.952, 11.259]}, "each_cells_hse06_gap_between_levels_at_gamma_ev": [1.799, 1.771, 1.643, 1.595], "hse06_shift_of_the_spectrum_ev": 0.452, "each_cells_refractive_index": [2.999, 2.997, 3.095, 3.036], "notes_on_the_results": {"why_null": "Values of youngs_modulus_gpa and reuss_lower_bound_on_youngs_modulus_gpa that aren't known to be sound are left out.", "remarks": ["HSE06's highest filled and lowest empty levels at Γ may be a defect's.", "HSE06's shift is how much further apart it puts the six levels on each side of the gap, on average, than r²SCAN does.", "Tauc's line is fitted to the cells' mean r²SCAN spectrum of independent electrons, raised by HSE06's shift, where α is 100,000 to 400,000 cm⁻¹.", "The cells that have a spectrum have a mean density of 4.902 g/cm³.", "The index depends on the place and the shape of its cut. With a linear ramp from 0.2 eV below the cut to 0.2 eV above it, in place of the cap, it would be 3.032."]}, "run_times": ["melt and quench on a learned NEP in LAMMPS, and an anneal on PET-MAD-S 1.6, of which only 4 hot melts are used here, 6 runs (97 to 103 atoms): 684 to 1,301 s each on 4 vCPUs (AMD EPYC, Intel Xeon).", "r²SCAN+rVV10 dynamics in the DFT code, for one of a quench's four stages, 16 runs (97 to 103 atoms): 2,446 to 9,288 s each on 16 vCPUs (AMD EPYC, Intel Xeon).", "r²SCAN+rVV10 relaxation, 4 runs (97 to 103 atoms): 114 to 489 s each on 8 vCPUs (Intel Xeon).", "r²SCAN+rVV10 elastic constants in the DFT code, with the ions' moves proposed by the learned potential PET-MAD-S 1.6, 4 runs (97 to 103 atoms): 211 to 526 s each on 16 vCPUs (AMD EPYC, Intel Xeon).", "r²SCAN optical spectrum and HSE06 levels in the DFT code, 4 runs (97 to 103 atoms): 168 to 490 s each on 16 vCPUs (Intel Xeon).", "r²SCAN response to a field in the DFT code, 4 runs (97 to 103 atoms): 324 to 826 s each on 16 vCPUs (AMD EPYC, Intel Xeon).", "r²SCAN+rVV10 force constants in the DFT code, along moves proposed by the learned potential PET-MAD-S 1.6, 4 runs (97 to 103 atoms): 162 to 596 s each on 16 vCPUs (AMD EPYC, Intel Xeon)."]}